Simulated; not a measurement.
{"formula": "AcCl3", "space_group": "P6_3/m", "property": "relaxed structure and formation energy", "method": {"name": "r²SCAN+rVV10", "program": "dft", "known_error": "On compounds with a large volume per atom in our tests, it missed measured formation enthalpies by 0.06 eV per atom and volumes by 1.7% on average."}, "notes": ["A learned potential took the relaxation's first steps, and DFT finished it. No distortion of lower symmetry was looked for, except any that an order of spins or orbitals brings, so the crystal may be unstable against one.", "The values with spin–orbit coupling rest on a further run, with no atom moved. All the others leave it out.", "The hull is built from a list of measured and predicted phases of these elements, in the same method. Most of those were relaxed by a learned potential and then loosely by DFT, which in a few left the potential's cell as it was.", "The formation energy is relative to fcc Ac and Cl₂ molecules.", "Actinium has no stable isotope, so this crystal is radioactive.", "The gap of a halide in r²SCAN+rVV10 is typically 25 to 35% too narrow, by our tests."], "values": {"formation_energy_eV_per_atom": -2.962, "energy_above_hull_meV_per_atom": 0, "cohesive_energy_eV_per_atom": 4.91, "band_gap_eV": 5.55, "gap_is_direct": false, "least_direct_gap_eV": 5.58, "density_g_per_cm3": 4.84, "volume_Å3_per_atom": 28.58, "magnetic_order": "none", "formation_energy_with_spin_orbit_eV_per_atom": -2.956, "band_gap_with_spin_orbit_eV": 5.5, "least_direct_gap_with_spin_orbit_eV": 5.5, "dimensions_of_bonding": 3, "is_polar": false, "nearest_neighbours_Å": {"Ac–Cl": 3.02}, "neighbours": {"Ac": "9 Cl (3 at 3.02 and 6 at 3.04 Å) [AcCl₉ tricapped trigonal prism]", "Cl": "3 Ac (1 at 3.02 and 2 at 3.04 Å)"}, "lowest_mixture_of_other_formulas": [{"formula": "Ac2Cl3", "space_group": "C2/m", "share_of_atoms": 0.625, "formation_energy_eV_per_atom": -2.261, "structure_is_by_analogy": true}, {"formula": "Cl2", "space_group": "Cmce", "share_of_atoms": 0.375, "formation_energy_eV_per_atom": -0.207, "structure_is_from": "the Materials Project"}], "energy_above_that_mixture_meV_per_atom": -1471}, "measured": ["Measured at an unlisted temperature: a = 7.630 Å and c = 4.560 Å (Zachariasen, Acta Crystallographica, 1948; COD 2310015). The relaxed volume is 0.6% smaller. In the measured cell, the relaxed fractional coordinates put every atom within 0.08 Å of its measured place.", "Measured: density 4.81 g/cm³.", "Measured: density 4.81 g/cm³ (printed as specific gravity).", "Measured: density 4.81 g/cm³ (hexagonal, 293 K).", "Measured: volume 28.74 Å³/atom (diffraction)."], "structure": {"cell": {"a": 7.615, "c": 4.553}, "sites": [["Ac", "2c", "1/3", "2/3", 0.25], ["Cl", "6h", 0.3861, 0.0867, 0.25]], "relaxed_in": "r²SCAN+rVV10", "before_relaxation": {"source": "a measured one from the Crystallography Open Database", "space_group": "P6_3/m", "cell": {"a": 7.63, "c": 4.56}, "sites": [["Ac", "2c", "1/3", "2/3", 0.25], ["Cl", "6h", 0.375, 0.083, 0.25]]}}, "notes_on_the_results": {"notes": ["Through its 9 Cl, Ac shares faces with 2 Ac, and edges with 6 Ac.", "Learned potentials relaxed some other structures of this formula and put them higher, and DFT didn't calculate them, so one may still be lower. The nearest are in space groups Cmcm and R-3c, and are estimated to lie about 50 and 160 meV per atom higher.", "The relaxed crystal is itself among the listed phases, one from the Materials Project, and the Materials Project or the COD lists a sample in its space group.", "No moments survive from a start with parallel spins.", "The band gap is indirect, from M to Γ. The least direct gap lies at Γ."]}, "run_times": {"relaxation_and_ground_state": ["r²SCAN+rVV10 single point, 3 runs (8 atoms): from 8 s (45 k-points) to 29 s (45 k-points, spin-polarised) on 4 vCPUs (AMD EPYC), summing to 57 s.", "r²SCAN+rVV10 relaxation (8 atoms, 45 k-points, 4 steps): 47 s on 4 vCPUs (AMD EPYC).", "r²SCAN+rVV10 single point with band energies, 2 runs (8 atoms, 45 k-points): 8 s (bands at 11 k-points) and 21 s (bands at 55 k-points) on 4 vCPUs (AMD EPYC).", "r²SCAN+rVV10+SOC single point with band energies (8 atoms, 45 k-points, bands at 9 k-points): 22 s on 16 vCPUs (AMD EPYC).", "Together these used 15 vCPU-minutes."]}}